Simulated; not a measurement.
{"property": "binding energies and charge levels of a defect pair", "host": "diamond", "formula": "C", "space_group": "Fd-3m", "defect": "Mg on a site of C next to O on a site of C", "symbol": "Mg_C–O_C", "method": "The defects' values and the gaps are calculated by DFT, and not measured. The main ones are the hybrid HSE06's, with r²SCAN's beside them where those were obtained. The program is the DFT code, a plane-wave PAW code, at 420 eV, with one mean-value k-point in each supercell. In every functional the cell is held at r²SCAN's lattice, and the host's sites and the distances between them are r²SCAN's. At each charge r²SCAN relaxed many starts in the small cell (sites, bonds made or broken, spins and random moves), and the best of those in the main cell. HSE06 then relaxed the best few at the charges that might be stable, with further starts where a carrier might settle on one atom. In the main cell the lowest states' energies add r²SCAN's change from that k-point to a 2×2×2 mesh. Charged cells have Kumagai and Oba's correction (Phys. Rev. B 89, 195205), by our own code, with the static permittivity. Band edges are the perfect crystal's in the same functional, a hybrid's from a coarse mesh plus r²SCAN's change to a fine one, and they aren't shifted to the measured gap. As a check of the size, r²SCAN's lowest structures were relaxed again in the large cell. There is no spin–orbit coupling, dispersion term or vibrational energy. Each run's spin is collinear and fixed. Open shells with no net spin were tried only on dangling bonds in a covalent crystal, or where some moments had turned over by themselves. Holes on separate anions were mostly tried only with parallel spins, so their net spin is undecided.", "known_error": "Against 60 measured levels of pairs, most of them in Si and none a deep one in an oxide, this method's HSE06 missed by 0.09 eV on average and by at most 0.42, so close levels or spins may be in the wrong order, and 14 of the 60 came out metastable or at or beyond a band's edge. Against 18 measured binding energies HSE06 missed by 0.21 eV on average and by at most 0.74, nearly always binding too strongly. Other functionals' values weren't checked against measurements. Levels in wide-gap oxides and nitrides are probably less sure, since they move with the share of exact exchange. The large cell moved about 95% of r²SCAN's levels and bindings by 0.09 eV or less, though it tends to move a layered host's further. Searching 61 defects again, with three times the random moves, found a lower state in HSE06 for 5 of them, by 0.2 to 0.5 eV, and at 7 of 183 stable charges.", "definitions": "The two parts are nearest neighbours of their kinds of site, and an interstitial lies beside its partner or on an atom beside it. A binding energy is the separate parts' energy less the pair's, so it's positive where they attract. At a fixed charge the parts share it in the cheapest way that their counted states allow, which may leave a hole (h⁺) or an electron (e⁻) to the crystal. At a given Fermi level each has its own stable charge, and electrons come and go at that level. A neutral defect is the lowest of its neutral state and its charged ones with their carriers given to the crystal, at the band's edge or self-trapped. Each charge has the lowest sites, shape and spin that were found for it, so a level may join states on unlike sites. Levels are thermodynamic. Stable charges, structures and unlabelled values are HSE06's. A level at or just beyond an edge is of a localised state, and may lie inside the real gap, above all where HSE06's is too narrow. Another functional's values are for the same charges, from its own valence band, and may lie outside its own gap. They're left out where no such state was obtained in it, or its lowest isn't counted. A state isn't counted if a carrier has over 30% of its weight spread on the far half of the atoms, so shallow, hydrogen-like levels are missing, and such a donor or acceptor shows as charged across the gap. Nor is one in which the host breaks down at an extreme charge, by joining its anions with more holes than the parts bring or by further atoms leaving their sites, though most that have a milder charge's shape do count, as do most pairs with v_O at +2. Such states weren't searched in full. A state's energy is its cell's less the perfect cell's, with its electrons exchanged at the valence band's top and no reservoir for its atoms. Its nearest atoms are in Å from its middle. An atom's moment is the spin in its share of the cell, which can be a neighbour's dangling bond's. A small v is a vacancy.", "notes_with_values_in_HSE06_unless_they_name_another_method": ["Some of these results are doubtful; see the notes after them."], "band_gap_eV": {"HSE06": 5.3, "r2SCAN": 4.36}, "binding_energies": {"at_fixed_charge": [{"reaction": "Mg_C(+1) + O_C(+1) → Mg_C–O_C(+2)", "binding_eV": {"HSE06": 4.2, "r2SCAN": 4.03, "r2SCAN_in_the_large_cell": 4.02}}, {"reaction": "Mg_C(0) + O_C(+1) → Mg_C–O_C(+1)", "binding_eV": {"HSE06": 5.11, "r2SCAN": 4.98, "r2SCAN_in_the_large_cell": 4.98}}, {"reaction": "Mg_C(0) + O_C(0) → Mg_C–O_C(0)", "binding_eV": {"HSE06": 5.8, "r2SCAN": 5.55, "r2SCAN_in_the_large_cell": 5.54}}, {"reaction": "Mg_C(-1) + O_C(0) → Mg_C–O_C(-1)", "binding_eV": {"HSE06": 5.74, "r2SCAN": 5.47, "r2SCAN_in_the_large_cell": 5.45}}, {"reaction": "Mg_C(-2) + O_C(0) → Mg_C–O_C(-2)", "binding_eV": {"HSE06": 4.72, "r2SCAN": 4.52, "r2SCAN_in_the_large_cell": 4.52}}], "by_fermi_level_in_HSE06": [{"fermi_level": "the valence band's top", "reaction": "Mg_C(+1) + O_C(+2) + e⁻ → Mg_C–O_C(+2)", "binding_eV": {"HSE06": 3.87}}, {"fermi_level": "mid-gap", "reaction": "Mg_C(-1) + O_C(0) → Mg_C–O_C(-1)", "binding_eV": {"HSE06": 5.74}}, {"fermi_level": "the conduction band's bottom", "reaction": "Mg_C(-2) + O_C(-2) → Mg_C–O_C(-2) + 2 e⁻", "binding_eV": {"HSE06": 3.4}}], "between_neutral_defects_in_HSE06": {"binding_eV": {"HSE06": 5.8}, "with_their_carriers_in_the_crystal": []}, "further_apart_in_r2SCAN": {"charge": 0, "about": "Some pairings beyond nearest neighbours, on the nearest pair's kinds of site, each relaxed once at its spin, with no search. A negative energy means that it's bound more strongly.", "pairings": [{"sites_apart_Å": 2.52, "energy_above_the_nearest_pair_eV": {"r2SCAN": 4.4}}, {"sites_apart_Å": 2.95, "energy_above_the_nearest_pair_eV": {"r2SCAN": 4.3}}, {"sites_apart_Å": 3.56, "energy_above_the_nearest_pair_eV": {"r2SCAN": 5.13}}]}}, "stable_charges_in_HSE06": [2, 1, 0, -1, -2], "charge_transition_levels": [{"transition": "(+2/+1)", "above_valence_band_eV": {"HSE06": 0.41, "r2SCAN": -0.06, "r2SCAN_in_the_large_cell": -0.08}, "below_conduction_band_in_HSE06_eV": 4.9}, {"transition": "(+1/0)", "above_valence_band_eV": {"HSE06": 1.39, "r2SCAN": 0.94, "r2SCAN_in_the_large_cell": 0.94}, "below_conduction_band_in_HSE06_eV": 3.92}, {"transition": "(0/-1)", "above_valence_band_eV": {"HSE06": 2.16, "r2SCAN": 1.77, "r2SCAN_in_the_large_cell": 1.78}, "below_conduction_band_in_HSE06_eV": 3.15}, {"transition": "(-1/-2)", "above_valence_band_eV": {"HSE06": 3.94, "r2SCAN": 3.44, "r2SCAN_in_the_large_cell": 3.44}, "below_conduction_band_in_HSE06_eV": 1.36}], "parts_alone": {"Mg_C": {"stable_charges_in_HSE06": [1, 0, -1, -2], "charge_transition_levels": [{"transition": "(+1/0)", "above_valence_band_eV": {"HSE06": 1.32, "r2SCAN": 0.88, "r2SCAN_in_the_large_cell": 0.88}, "below_conduction_band_in_HSE06_eV": 3.99}, {"transition": "(0/-1)", "above_valence_band_eV": {"HSE06": 2.1, "r2SCAN": 1.68, "r2SCAN_in_the_large_cell": 1.69}, "below_conduction_band_in_HSE06_eV": 3.2}, {"transition": "(-1/-2)", "above_valence_band_eV": {"HSE06": 2.92, "r2SCAN": 2.5, "r2SCAN_in_the_large_cell": 2.5}, "below_conduction_band_in_HSE06_eV": 2.38}]}, "O_C": {"stable_charges_in_HSE06": [2, 1, 0, -1, -2], "charge_transition_levels": [{"transition": "(+2/+1)", "above_valence_band_eV": {"HSE06": 0.33, "r2SCAN": -0.09, "r2SCAN_in_the_large_cell": -0.11}, "below_conduction_band_in_HSE06_eV": 4.97}, {"transition": "(+1/0)", "above_valence_band_eV": {"HSE06": 2.07, "r2SCAN": 1.52, "r2SCAN_in_the_large_cell": 1.51}, "below_conduction_band_in_HSE06_eV": 3.23}, {"transition": "(0/-1)", "above_valence_band_eV": {"HSE06": 4.11, "r2SCAN": 3.53, "r2SCAN_in_the_large_cell": 3.51}, "below_conduction_band_in_HSE06_eV": 1.19}, {"transition": "(-1/-2)", "above_valence_band_eV": {"HSE06": 5.18, "r2SCAN": 4.61, "r2SCAN_in_the_large_cell": 4.56}, "below_conduction_band_in_HSE06_eV": 0.12}]}}, "states": [{"method": "HSE06, with r²SCAN's change to the finer mesh in its energy", "charge": 3, "stable_for_fermi_levels_eV": null, "net_spin_μB": 1, "structure": "One O lies on a 4-fold site of C, with 3 C at 1.58 to 1.59 Å and 1 Mg at 1.78 Å. One Mg lies on a 4-fold site of C, with 1 O at 1.78 Å and 11 C at 1.88 to 2.59 Å. Those two atoms are 1.78 Å apart. Its largest moments, in μB, are 0.48 on C, 0.42 on C and -0.34 on C. With opposed moments it may be a broken-symmetry stand-in, in which case the true spin state and the gaps to other spins may differ.", "energy_eV": {"HSE06": -1976.401}, "of_which_Kumagai_Oba_correction_eV": 2.765}, {"method": "HSE06, with r²SCAN's change to the finer mesh in its energy", "charge": 2, "stable_for_fermi_levels_eV": [0.0, 0.41], "net_spin_μB": 2, "structure": "One O lies 0.32 Å from a 4-fold site of C, with 3 C at 1.58 Å and 1 Mg at 1.77 Å. One Mg lies on a 4-fold site of C, with 1 O at 1.77 Å and 11 C at 1.87 to 2.57 Å. Those two atoms are 1.77 Å apart. Its largest moments, in μB, are 0.41 on C, 0.40 on C, 0.40 on C and 0.14 on Mg.", "energy_eV": {"HSE06": -1977.379}, "of_which_Kumagai_Oba_correction_eV": 1.311, "nearest_atoms": ["O -0.51 0.51 -0.51", "Mg 0.51 -0.51 0.51", "C -1.31 -0.59 -1.30", "C 0.59 1.31 -1.30", "C -1.31 1.31 0.60", "C -0.49 -1.63 1.63", "C 1.63 0.49 1.63", "C 1.63 -1.63 -0.49"]}, {"method": "HSE06, with r²SCAN's change to the finer mesh in its energy", "charge": 1, "stable_for_fermi_levels_eV": [0.41, 1.39], "net_spin_μB": 3, "structure": "One Mg lies 0.39 Å from a 4-fold site of C, with 1 O at 1.72 Å and 10 C at 1.87 to 2.58 Å. One O lies 0.49 Å from a 4-fold site of C, with 2 C at 1.42 Å and 1 Mg at 1.72 Å. Those two atoms are 1.72 Å apart. Its largest moments, in μB, are 0.63 on C, 0.46 on C, 0.45 on C, 0.36 on C, 0.14 on Mg and 0.10 on O.", "energy_eV": {"HSE06": -1976.97}, "of_which_Kumagai_Oba_correction_eV": 0.351, "nearest_atoms": ["Mg -0.33 0.72 -0.33", "O 0.33 -0.72 0.33", "C 1.20 -1.29 -0.63", "C -0.63 -1.29 1.20", "C 0.44 1.74 -1.70", "C -1.70 1.74 0.44", "C -1.58 -0.31 -1.58", "C 1.32 0.85 1.32"], "next_state_found": {"method": "HSE06, with r²SCAN's change to the finer mesh in its energy", "higher_by_eV": {"HSE06": 0.01}, "net_spin_μB": 1, "structure": "One O lies 0.49 Å from a 4-fold site of C, with 2 C at 1.42 Å and 1 Mg at 1.72 Å. One Mg lies 0.39 Å from a 4-fold site of C, with 1 O at 1.72 Å and 10 C at 1.87 to 2.58 Å. Those two atoms are 1.72 Å apart. Its largest moments, in μB, are -0.63 on C, 0.46 on C, 0.45 on C, 0.35 on C, -0.10 on O and 0.10 on Mg. With opposed moments it may be a broken-symmetry stand-in, in which case the true spin state and the gaps to other spins may differ."}}, {"method": "HSE06, with r²SCAN's change to the finer mesh in its energy", "charge": 0, "stable_for_fermi_levels_eV": [1.39, 2.16], "net_spin_μB": 2, "structure": "One Mg lies 0.31 Å from a 4-fold site of C, with 1 O at 1.73 Å and 10 C at 1.83 to 2.59 Å. One O lies 0.48 Å from a 4-fold site of C, with 2 C at 1.42 Å and 1 Mg at 1.73 Å. Those two atoms are 1.72 Å apart. Its largest moments, in μB, are 0.64 on C, 0.40 on C, 0.22 on C and 0.10 on O.", "energy_eV": {"HSE06": -1975.583}, "of_which_Kumagai_Oba_correction_eV": 0, "nearest_atoms": ["Mg -0.36 0.69 -0.36", "O 0.36 -0.69 0.36", "C 1.22 -1.27 -0.61", "C -0.60 -1.27 1.22", "C -1.64 1.71 0.46", "C 0.46 1.71 -1.66", "C -1.57 -0.33 -1.59", "C 1.34 0.86 1.35"], "next_state_found": {"method": "HSE06, with r²SCAN's change to the finer mesh in its energy", "higher_by_eV": {"HSE06": 0.0}, "net_spin_μB": 0, "structure": "One Mg lies 0.31 Å from a 4-fold site of C, with 1 O at 1.73 Å and 10 C at 1.83 to 2.59 Å. One O lies 0.48 Å from a 4-fold site of C, with 2 C at 1.42 Å and 1 Mg at 1.73 Å. Those two atoms are 1.73 Å apart. Its largest moments, in μB, are 0.64 on C, -0.39 on C and -0.23 on C. With opposed moments it may be a broken-symmetry stand-in, in which case the true spin state and the gaps to other spins may differ."}}, {"method": "HSE06, with r²SCAN's change to the finer mesh in its energy", "charge": -1, "stable_for_fermi_levels_eV": [2.16, 3.94], "net_spin_μB": 1, "structure": "One O lies 0.45 Å from a 4-fold site of C, with 2 C at 1.42 Å and 1 Mg at 1.75 Å. One Mg lies on a 4-fold site of C, with 1 O at 1.75 Å and 10 C at 1.84 to 2.56 Å. Those two atoms are 1.75 Å apart. Its largest moments, in μB, are 0.65 on C and 0.10 on O.", "energy_eV": {"HSE06": -1973.424}, "of_which_Kumagai_Oba_correction_eV": 0.236, "nearest_atoms": ["O -0.41 0.66 -0.41", "Mg 0.41 -0.66 0.41", "C 0.57 1.25 -1.25", "C -1.25 1.25 0.57", "C -0.51 -1.73 1.58", "C 1.58 -1.73 -0.51", "C 1.55 0.35 1.54", "C -1.38 -0.88 -1.38"]}, {"method": "HSE06, with r²SCAN's change to the finer mesh in its energy", "charge": -2, "stable_for_fermi_levels_eV": [3.94, 5.3], "net_spin_μB": 0, "structure": "One Mg lies 0.41 Å from a 4-fold site of C, with 1 O at 1.72 Å and 10 C at 1.85 to 2.58 Å. One O lies 0.61 Å from a 4-fold site of C, with 2 C at 1.37 Å and 1 Mg at 1.72 Å. Those two atoms are 1.72 Å apart.", "energy_eV": {"HSE06": -1969.482}, "of_which_Kumagai_Oba_correction_eV": 1.077, "nearest_atoms": ["Mg -0.29 0.75 -0.29", "O 0.29 -0.75 0.29", "C -0.61 -1.23 1.21", "C 1.21 -1.23 -0.61", "C 0.46 1.80 -1.62", "C -1.62 1.79 0.46", "C -1.53 -0.24 -1.53"], "next_state_found": {"method": "HSE06", "higher_by_eV": {"HSE06": 0.67}, "net_spin_μB": 2, "structure": "One O lies 0.53 Å from a 4-fold site of C, with 1 C at 1.30 Å and 1 Mg at 1.71 Å. One Mg lies on a 4-fold site of C, with 1 O at 1.71 Å and 10 C at 1.84 to 2.58 Å. Those two atoms are 1.71 Å apart. Its largest moments, in μB, are 0.61 on C, 0.61 on C and 0.28 on O."}}, {"method": "HSE06, with r²SCAN's change to the finer mesh in its energy", "charge": -3, "stable_for_fermi_levels_eV": null, "net_spin_μB": 1, "structure": "One O lies 0.66 Å from a 4-fold site of C, with 1 C at 1.28 Å and 1 Mg at 1.70 Å. One Mg lies 0.46 Å from a 4-fold site of C, with 1 O at 1.70 Å and 9 C at 1.86 to 2.57 Å. Those two atoms are 1.70 Å apart. Its largest moments, in μB, are 0.56 on C and 0.14 on O.", "energy_eV": {"HSE06": -1963.608}, "of_which_Kumagai_Oba_correction_eV": 2.551}, {"method": "HSE06, with r²SCAN's change to the finer mesh in its energy", "charge": -4, "stable_for_fermi_levels_eV": null, "net_spin_μB": 0, "structure": "One Mg lies 0.54 Å from a 4-fold site of C, with 1 O at 1.69 Å and 9 C at 1.87 to 2.60 Å. One O lies 0.71 Å from a 4-fold site of C, with 1 C at 1.25 Å and 1 Mg at 1.69 Å. Those two atoms are 1.69 Å apart.", "energy_eV": {"HSE06": -1957.166}, "of_which_Kumagai_Oba_correction_eV": 4.588}], "search": {"charges_tried": [-4, -3, -2, -1, 0, 1, 2, 3, 4], "r2SCAN_relaxations_in_the_small_cell": 388, "r2SCAN_relaxations_in_the_main_cell": 36, "HSE06_relaxations": 19}, "host_crystal": {"lattice": "relaxed in r²SCAN", "primitive_cell_Å": ["0.0000 1.7800 -1.7800", "-1.7800 -1.7800 0.0000", "0.0000 1.7800 1.7800"], "atoms_Å": ["C -1.3350 0.4450 -1.3350", "C -0.4450 1.3350 1.3350"], "static_permittivity_in_r2SCAN_xx_yy_zz": [5.8, 5.8, 5.8], "supercells": {"small": {"atoms": 96, "nearest_image_Å": 8.7}, "main": {"atoms": 216, "nearest_image_Å": 10.7, "matrix": [[-3, 0, 3], [-3, 0, -3], [-3, -6, -3]], "k_point": [0.23, -0.23, -0.25]}, "large": {"atoms": 512, "nearest_image_Å": 14.2}}}, "notes_on_the_results": {"notes_with_values_in_HSE06_unless_they_name_another_method": ["Mg_C–O_C(+1) has another spin within 0.1 eV, so its spin is undecided.", "Mg_C–O_C(0) has another spin within 0.1 eV, so its spin is undecided.", "O_C(0) has another spin within 0.1 eV, so its spin is undecided."]}, "run_times": ["search of many r²SCAN relaxations, four at a time, in the small cell, 13 runs (96 atoms): 293 to 909 s each on 16 vCPUs (AMD EPYC).", "r²SCAN relaxation, in the main cell, 40 runs: 29 to 235 s each on 8 vCPUs (AMD EPYC).", "HSE06 band edges, in the primitive cell (2 atoms): 8 s on 32 vCPUs (AMD EPYC).", "r²SCAN band edges, in the primitive cell, 2 runs (2 atoms): 6 to 27 s each on 32 vCPUs (AMD EPYC).", "HSE06 relaxation, in the main cell, 20 runs: 4 to 15 s each on one H100.", "r²SCAN single point, in the main cell on 2×2×2 k-points, 26 runs: 36 to 112 s each on 16 vCPUs (AMD EPYC, Intel Xeon).", "r²SCAN single point, in the main cell, 12 runs: 29 to 60 s each on 8 vCPUs (AMD EPYC, Intel Xeon).", "r²SCAN relaxation, in the large cell: 44 s on 32 vCPUs (AMD EPYC).", "r²SCAN relaxation, in the large cell, 5 runs: 7 to 11 s each on one H100."]}